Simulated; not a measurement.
{"formula": "NaMgF3", "space_group": "Pnma", "property": "relaxed structure and ground state", "method": {"name": "optB86b-vdW", "program": "VASP 6.6.1", "in_general": "The crystal is relaxed with density functional theory in VASP, a plane-wave PAW code, using optB86b-vdW, a nonlocal van der Waals functional, with spin. DFT starts from a learned potential's guess (PET-MAD or PET-OMat) where that lies near the starting structure, and from the starting structure too where the guess goes far. A few collinear magnetic orders are tried wherever a moment survives, and the relaxation keeps the starting symmetry unless such an order lowers it. All this is at 0 K, for perfectly ordered crystals, without zero-point energy, spin–orbit coupling or a Hubbard U. VASP gives the energies, forces and stresses, and our own optimiser moves the atoms and the cell, with the stress corrected for the finite cutoff."}, "values": {"volume_Å3_per_atom": 11.41, "density_g_per_cm3": 3.04, "formation_energy_eV_per_atom": -3.387, "band_gap_eV": 7.02, "least_direct_gap_eV": 7.02, "magnetic_order": "none"}, "structure": {"cell": {"a": 5.528, "b": 7.692, "c": 5.367}, "sites": [["Na", "4c", 0.0507, 0.25, 0.4867], ["Mg", "4a", 0, 0, 0], ["F", "4c", 0.4691, 0.25, 0.5947], ["F", "8d", 0.2039, 0.5495, 0.701]], "relaxed_in": "optB86b-vdW", "starting_structure": "a measured one from the Crystallography Open Database", "before_relaxation": {"space_group": "Pnma", "cell": {"a": 5.489, "b": 7.669, "c": 5.362}, "sites": [["Na", "4c", 0.044, 0.25, 0.4906], ["Mg", "4a", 0, 0, 0], ["F", "4c", 0.4727, 0.25, 0.5863], ["F", "8d", 0.2041, 0.547, 0.703]]}}, "measured": ["Measured at 300 K: a = 5.489 Å, b = 7.669 Å and c = 5.362 Å (Mitchell et al., Physics and Chemistry of Minerals, 2007; COD 9010943). The relaxed volume is 1.1% larger. In the measured cell, the relaxed fractional coordinates put every atom within 0.05 Å of its measured place."], "notes_on_the_results": {"notes": ["Relaxed NaMgF₃: space group Pnma, 20 atoms in the primitive cell, 11.41 Å³ per atom, 3.04 g/cm³", "Neighbours: Na has 8 F at 2.29 to 2.71 Å [1 more F at 3.15 Å]. Mg has 6 F at 2.00 Å [MgF₆ octahedron]. F1 has 2 Mg at 2.00 Å (149° apart) and 2 Na at 2.29 and 2.38 Å. F2 has 2 Mg at 2.00 Å (149° apart) and 3 Na (1 at 2.32, 1 at 2.56 and 1 at 2.71 Å). The shortest Na–Mg distance is 3.14 Å, Na–Na 3.75 Å and Mg–Mg 3.85 Å.", "Formation energy: −3.387 eV per atom, from bcc Na (space group Im-3m), hcp Mg (space group P6_3/mmc) and F₂ molecules.", "Magnetism: no moments survive from a start with parallel spins.", "Band gap (optB86b-vdW): 7.02 eV, direct, at Γ. The valence bands are as high at a point near k = (0.03, 0.29, 0.03), to within 0.01 eV. Here k is in the reciprocal axes of the conventional cell."]}, "run_times": {"this_calculation": ["The learned potential PET-MAD, first guess at the structure, which DFT may not use (20 atoms): 10 s on 4 vCPUs (AMD EPYC).", "VASP, optB86b-vdW single point, 2 runs (20 atoms): 81 s (24 k-points, spin-polarised, light settings) and 1.7 min (96 k-points) on 32 vCPUs (AMD EPYC).", "The learned potential PET-OMat, finite-difference Hessian to precondition DFT's relaxation (20 atoms): 13 s on 4 vCPUs (AMD EPYC).", "VASP, optB86b-vdW relaxation (20 atoms, 24 k-points, 3 steps): 1.8 min on 32 vCPUs (AMD EPYC).", "VASP, optB86b-vdW single point with band energies (20 atoms, 36 k-points, bands at 84 k-points): 2.3 min on 32 vCPUs (AMD EPYC).", "Together these used 3.9 vCPU-hours."]}}